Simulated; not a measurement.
{"formula": "Zn(NH3)CO3", "space_group": "Pna2_1", "property": "point defect", "of": {"defect": "interstitial O"}, "method": {"name": "HSE06 supercell at one k-point, with the atoms held where r²SCAN+rVV10 left them after a search in PBEsol, and corrected for its size", "program": "VASP 6.6.1, with our DFT code for the band gap and the permittivities, and pydefect 0.10.1 for the correction"}, "notes": ["Charges from +2 to −2 were calculated, in a supercell of 72 atoms whose images lie 9.2 Å apart. There, at one mean-value k-point, away from Γ, VASP relaxed 16 defect structures with PBEsol, and then, with r²SCAN+rVV10, the best at each charge that the defect held. A relaxation stops, often at its first step in the second functional, once it is predicted to gain under 4 meV more in the first or 8 meV in the second, and that gain is counted. One that runs out of steps may have up to 50 meV left. The size correction (after Kumagai and Oba) uses a static permittivity of 4.5 to 5.2 by axis.", "Each charge's spin was chosen at a k-point that splits degenerate levels, and in PBEsol unless another came close there, so a higher one may be the true one. Only its likeliest places were calculated, so a lower one may have been missed. Only the nearest neighbours are listed, so longer bonds may be left out.", "The remaining notes are on the crystal's structure and ground state.", "The gap in r²SCAN+rVV10 is typically 20 to 30% too narrow, by our tests."], "caution": "Some of these results are doubtful; see the notes after them.", "values": {"host_band_gap_eV": 5.8, "stable_charges": [1, 0, -2], "further_charges_may_be_stable": true, "transition_levels": [{"charges": "+1/0", "above_valence_band_eV": 0.34, "below_conduction_band_eV": 5.46}, {"charges": "0/-2", "above_valence_band_eV": 3.2, "below_conduction_band_eV": 2.6}]}, "structure": {"cell": {"a": 9.197, "b": 7.544, "c": 5.256}, "sites": [["Zn", "4a", 0.1426, 0.1825, 0], ["C", "4a", 0.122, 0.8616, 0.2578], ["O", "4a", 0.0148, 0.1065, 0.7241], ["O", "4a", 0.1606, 0.7188, 0.3731], ["O", "4a", 0.218, 0.9687, 0.1745], ["N", "4a", 0.0607, 0.3455, 0.2605], ["H", "4a", 0.0446, 0.6304, 0.7112], ["H", "4a", 0.0612, 0.2818, 0.4321], ["H", "4a", 0.11, 0.4654, 0.2861]], "relaxed_in": "r²SCAN+rVV10", "starting_structure": "a calculated one from the Materials Project"}, "ground_state": {"method": "r²SCAN+rVV10", "program": "our DFT code", "energy_above_hull_meV_per_atom": 3, "magnetic_order": "none"}, "notes_on_the_results": {"notes": ["VASP then ran HSE06 on four of the defect's structures and on the perfect cell, with the atoms held. Those are the states that were stable in r²SCAN or might become so, and the hybrid hasn't tested any other charge. The valence-band top is the perfect cell's highest level, moved by r²SCAN's step from its k-point to the true top, and the gap of 5.8 eV is HSE06's by our DFT code.", "As the Fermi level rises through the gap, the defect's charge goes from +1 to 0, then −2. (+1/0) lies 0.34 eV above the valence-band top and 5.46 eV below the conduction-band bottom. (0/−2) lies 3.20 eV above the valence-band top and 2.60 eV below the conduction-band bottom. It takes more than one electron at once, but there the charge −1 lies 0.08 eV higher, so near that a negative U isn't shown.", "Counting from the valence-band top, the study from r²SCAN+rVV10's energies, in the same gap, has (+1/0) at 0.61 eV; (0/−1) at 3.08 eV; (−1/−2) at 3.10 eV.", "At a charge of −2, it has 1 C at 1.41 Å, 1 H at 1.55 Å and 1 Zn at 1.90 Å, and one Zn atom has moved 1.4 Å towards it. At a charge of 0, it has 1 O at 1.44 Å and 1 H at 1.73 Å. At a charge of +1, with one unpaired electron and 77% of the atoms' spin on two O, it has 1 O at 1.36 Å.", "At a charge of +1, HSE06 leaves a force of 2.1 eV/Å, net of any in the perfect cell, on an atom, so that state might gain up to some tenths of an eV by relaxing.", "In the study in r²SCAN, the last hole at a charge of +1 is bound hardly more deeply, if at all, than one that traps itself in the perfect crystal, which gains 0.72 eV with its self-interaction avoided. So it may belong or pass to the host, and that charge may not be stable. HSE06 often makes so wide a gap too narrow, by a few tenths of an eV or, in the widest, by over 2 eV, so levels may lie further from one edge or both than is given, and one just inside the true gap may be missed."], "on_the_method": {"known_error": "This sort of defect wasn't checked systematically, but donors' levels deeper than 0.1 eV were 0.3 eV from measured ones on average, and anion vacancies' 0.5 eV."}}, "run_times": {"this_property": ["Our DFT code, r²SCAN single point (36 atoms, 45 k-points): 16 s on 4 vCPUs (AMD EPYC).", "Our DFT code, r²SCAN single point (36 atoms, 120 k-points): 16 s on 16 vCPUs (AMD EPYC).", "Our DFT code, r²SCAN single point with band energies (36 atoms, 45 k-points, bands at 54 k-points): 19 s on 16 vCPUs (AMD EPYC).", "Our DFT code, r²SCAN single point with band energies (36 atoms, 45 k-points, bands at 4 k-points): 25 s on 4 vCPUs (AMD EPYC).", "Our DFT code, HSE06 single point (36 atoms, 18 k-points): 58 s on 16 vCPUs (AMD EPYC).", "Our DFT code, r²SCAN single point with band energies (36 atoms, 64 k-points, bands at 4 k-points): 11 s on 16 vCPUs (AMD EPYC).", "Our DFT code, r²SCAN DFPT Γ-point phonons, permittivity and Born charges with their ground state (36 atoms, 45 k-points, further k-points of its own for the field's response): 84 s on 16 vCPUs (AMD EPYC).", "pydefect, finite-size charge corrections, 18 runs: 2 to 3 s each on 4 vCPUs, summing to 42 s.", "Its runs, timed or not, include those on the perfect crystal, and the semilocal search for the defect's structures."]}}